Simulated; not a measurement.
{"formula": "Sc2CBr2", "space_group": "P-3m1", "property": "Bader charges", "method": {"name": "r²SCAN+rVV10, with Bader's analysis of the density", "program": "our DFT code", "known_error": "In our tests on over 100 crystals, our DFT code's and VASP's mean charges of an element differed by 0.01 e in the median, and by about 0.3 e at most, in perchlorates, where our DFT code's match a calculation with all the electrons."}, "notes": ["A Bader charge is not an oxidation state: in a salt it's usually smaller, and in an alloy it also counts how the atoms share the space.", "Our own script averages the atoms' charges, and gives any maximum of the density on a bond between two like atoms of a non-metal or metalloid to those atoms."], "caution": "The crystal's structure or ground state is in some doubt; see the notes after the results.", "values": {"mean_charges_e": {"Sc": 1.79, "C": -2.19, "Br": -0.69}, "mean_basin_volumes_Å3": {"Sc": 9.9, "C": 18.9, "Br": 30.4}}, "structure": {"cell": {"a": 3.504, "c": 9.359}, "sites": [["Sc", "2d", "1/3", "2/3", 0.1294], ["C", "1a", 0, 0, 0], ["Br", "2d", "1/3", "2/3", 0.6756]], "relaxed_in": "r²SCAN+rVV10", "starting_structure": "a calculated one from the Open Quantum Materials Database"}, "ground_state": {"method": "r²SCAN+rVV10", "program": "our DFT code", "energy_above_hull_meV_per_atom": 0, "magnetic_order": "none"}, "notes_on_the_results": {"notes": ["The remaining notes are on the crystal's structure and ground state.", "At its size, the gap in r²SCAN+rVV10 is typically 20 to 40% too narrow, by our tests, and can be under half the real one."]}, "run_times": {"this_property": ["Our DFT code, r²SCAN+rVV10 single point with Bader charges (5 atoms, 432 k-points): 19 s on 4 vCPUs (Intel Xeon)."]}}